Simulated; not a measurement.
{"formula": "Na2BaNp2O7", "space_group": "I4/mmm", "property": "altermagnetism and spin splitting", "method": {"name": "r²SCAN+U (U = 1 eV on Np)", "program": "dft", "known_error": "Its classing of a given order agreed with a second analysis for all 137 antiferromagnets in our tests, so it is as sure as the calculated order and structure."}, "notes": ["In the calculated order, spins are opposed in all of the Np–Np pairs at 4.30 Å and in none at 4.38 Å. The real crystal's pattern can be another.", "The values leave out spin–orbit coupling.", "The remaining notes are on the crystal's structure and ground state.", "The moments on neptunium are the spins alone, without the orbital moment, which opposes the spin and is usually as large or larger. The real moments on neptunium, and their order, may be quite different, or they may vanish.", "With spin–orbit coupling a gap in r²SCAN+U is usually too narrow, so it needn't be nearer the real one than the gap without.", "r²SCAN+U can choose the wrong magnetic order, or give one to a crystal that really has none."], "caution": "Some of these results are doubtful; see the notes after them.", "structure": {"cell": {"a": 4.377, "c": 19.587}, "sites": [["Na", "4d", 0, 0.5, 0.25], ["Ba", "2a", 0, 0, 0], ["Np", "4e", 0, 0, 0.3902], ["O", "2b", 0, 0, 0.5], ["O", "4e", 0, 0, 0.2887], ["O", "8g", 0, 0.5, 0.1001]], "relaxed_in": "r²SCAN+U (U = 1 eV on Np)", "starting_structure": "a calculated one from the Alexandria database"}, "values": {"is_altermagnet": false, "largest_spin_moment_within_a_sphere_μB": 1.75, "best_other_order_less_best_altermagnet_meV_per_magnetic_atom": -0.4}, "ground_state": {"method": "r²SCAN+U", "program": "dft", "energy_above_hull_meV_per_atom": 50, "magnetic_order": "antiferromagnetic"}, "notes_on_the_results": {"notes": ["It isn't an altermagnet, since a translation takes one spin's atoms to the other's, which makes the two spins' bands the same at every k-point. Of the orders that were searched, the best altermagnet lies within 0.5 meV per Np of it, which is too close to rank. That compares the best order of each sort on the structure and k-points of the search's rougher runs, and so leaves out what each gains by relaxing.", "The remaining notes are on the crystal's structure and ground state.", "An order of the f orbitals strains the crystal by up to 0.4% and shifts atoms by up to 0.03 Å, which is averaged out in the structure that is given."]}}